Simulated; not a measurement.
{"formula": "Ca2RuP4", "space_group": "Pbca", "property": "electric field gradients and quadrupole couplings", "method": {"name": "r²SCAN", "program": "dft", "known_error": "In our tests on 74 crystals, 83 quadrupole couplings of various elements lay typically 10% from the measured ones, and within 25% four times in five, though small ones can be far off."}, "notes": ["The gradients are for atoms at rest. Vzz is the tensor's principal value of largest size. A coupling is the size of eQVzz/h, for the isotope's tabulated quadrupole moment Q (Stone, IAEA, INDC(NDS)-0833, 2021). A site's number counts its element's sites in the structure's order."], "caution": "The crystal's structure or ground state is in some doubt; see the notes after the results.", "values": {"sites": {"Ca": {"Vzz_1e21_V_per_m2": 1.68, "asymmetry": 0.6, "Vzz_axis": "at 49° to its shortest bond (to P)", "isotope": "43Ca", "quadrupole_coupling_size_MHz": 1.66, "highest_NQR_line_MHz": 0.342}, "Ru": {"Vzz_1e21_V_per_m2": 12.0, "asymmetry": 0.14, "isotope": "101Ru", "quadrupole_coupling_size_MHz": 134, "highest_NQR_line_MHz": 40.0}, "P1": {"Vzz_1e21_V_per_m2": -8.09, "asymmetry": 0.78}, "P2": {"Vzz_1e21_V_per_m2": -8.15, "asymmetry": 0.68}}}, "structure": {"cell": {"a": 5.973, "b": 5.978, "c": 15.155}, "sites": [["Ca", "8c", 0.0044, 0.2192, 0.3368], ["Ru", "4a", 0, 0, 0], ["P", "8c", 0.0041, 0.2208, 0.1434], ["P", "8c", 0.1338, 0.1322, 0.5197]], "relaxed_in": "r²SCAN", "starting_structure": "a calculated one from the Alexandria database"}, "ground_state": {"method": "r²SCAN", "program": "dft", "energy_above_hull_meV_per_atom": 67, "magnetic_order": "none"}, "notes_on_the_results": {"notes": ["The remaining notes are on the crystal's structure and ground state.", "In r²SCAN, a gap as narrow as this crystal's is often half the real one, or less."]}, "run_times": {"this_property": ["r²SCAN single point with electric field gradients (28 atoms, 80 k-points): 10 s on 16 vCPUs (AMD EPYC)."]}}